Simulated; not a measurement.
{"formula": "CaNi9Zn2", "space_group": "P4/mbm", "property": "electric field gradients and quadrupole couplings", "method": {"name": "r²SCAN", "program": "our DFT code", "known_error": "In our tests on 74 crystals, none a known magnet or with a U, 83 quadrupole couplings lay typically 10% from the measured ones, but small ones can be far off, and in four salts with nearly degenerate d orbitals Fe's Mössbauer splittings were mostly 1.6 to 3 times too large."}, "notes": ["The gradients are for atoms at rest. Vzz is the tensor's principal value of largest size. A coupling is the size of eQVzz/h, for the isotope's tabulated quadrupole moment Q (Stone, IAEA, INDC(NDS)-0833, 2021). A site's number counts its element's sites in the structure's order.", "The gradients are those of the magnetic state, whose order, uneven filling of the orbitals or slight distortion can give a site a gradient or an asymmetry that the structure's symmetry forbids. Where it makes a site's atoms differ, the largest is given. An NQR line leaves out the hyperfine field of that order, which would split it.", "The remaining notes are on the crystal's structure and ground state.", "r²SCAN can give a metal moments that are too large, or that the real one lacks, and can choose the wrong order."], "caution": "Some of these results are doubtful; see the notes after them.", "structure": {"cell": {"a": 8.009, "c": 4.679}, "sites": [["Ca", "2a", 0, 0, 0], ["Ni", "2c", 0, 0.5, 0.5], ["Ni", "8j", 0.0658, 0.2117, 0.5], ["Ni", "8k", 0.1779, 0.6779, 0.2417], ["Zn", "4g", 0.3819, 0.8819, 0]], "relaxed_in": "r²SCAN", "starting_structure": "a calculated one from the Alexandria database"}, "values": {"sites": {"Ca": {"Vzz_1e21_V_per_m2": -1.46, "asymmetry": 0.0, "isotope": "43Ca", "quadrupole_coupling_size_MHz": 1.44, "highest_NQR_line_MHz": 0.309}, "Ni1": {"Vzz_1e21_V_per_m2": 0.63, "asymmetry": 0.17, "isotope": "61Ni", "quadrupole_coupling_size_MHz": 2.47, "highest_NQR_line_MHz": 1.24}, "Ni2": {"Vzz_1e21_V_per_m2": -1.35, "asymmetry": 0.34, "isotope": "61Ni", "quadrupole_coupling_size_MHz": 5.28, "highest_NQR_line_MHz": 2.69}, "Ni3": {"Vzz_1e21_V_per_m2": -0.91, "asymmetry": 0.89, "isotope": "61Ni", "quadrupole_coupling_size_MHz": 3.56, "highest_NQR_line_MHz": 2.0}, "Zn": {"Vzz_1e21_V_per_m2": 1.16, "asymmetry": 0.79, "Vzz_axis": "at right angles to c", "isotope": "67Zn", "quadrupole_coupling_size_MHz": 3.43, "highest_NQR_line_MHz": 0.939}}}, "ground_state": {"method": "r²SCAN", "program": "our DFT code", "energy_above_hull_meV_per_atom": 6, "magnetic_order": "ferromagnetic"}, "notes_on_the_results": {"notes": ["The gradient at Ni1, Ni2 and Ni3 is less sure than the known error says. In our repeats of gradients over 0.3 × 10²¹ V/m² that passed our other checks, our DFT code's and VASP's sizes differed by over a quarter at 17 of 48 sites of Ni and 12 of 44 of Ir, against 4% of all others.", "At Ca, Ni1, Ni2 and Ni3, a coarser mesh of k-points may change the gradient by up to a quarter, or by 0.04 × 10²¹ V/m² where it is small.", "Where the asymmetry is near 1, Vzz's sign and axis say little."]}, "run_times": {"this_property": ["Our DFT code, r²SCAN single point with electric field gradients, 2 runs (24 atoms, spin-polarised): 1.9 min (300 k-points) and 2.9 min (648 k-points) on 16 vCPUs (Intel Xeon)."]}}